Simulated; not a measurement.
{"formula": "Zn2Si2SbAs3", "space_group": "C2", "property": "quasiparticle band gap", "method": {"name": "G₀W₀ from r²SCAN, without phonons or spin–orbit coupling, but for the values that name the coupling", "program": "dft", "known_error": "In our tests on 16 semiconductors with heavy atoms, none an oxide, G₀W₀ from r²SCAN missed the measured band gap by 0.2 eV on average without spin–orbit coupling, and by 0.13 with it."}, "notes": ["For the gap with spin–orbit coupling, each band edge is moved as the coupling moves it in r²SCAN.", "The DFT code gives the quasiparticle levels, and our own scripts extrapolate them in plane waves and k-points and interpolate them onto a denser mesh of k-points."], "caution": "Some of these results are doubtful; see the notes after them.", "values": {"band_gap_eV": 1.5, "gap_type": "direct", "valence_top_at": "Γ", "conduction_bottom_at": "Γ", "least_direct_gap_eV": 1.5, "numerical_error_eV": 0.06, "quasiparticle_weight_at_valence_top": 0.78, "quasiparticle_weight_at_conduction_bottom": 0.79, "gap_between_the_same_states_in_r²SCAN_eV": 1.03, "gap_between_the_same_states_with_bare_exchange_eV": 6.1, "band_gap_with_spin_orbit_eV": 1.41, "least_direct_gap_with_spin_orbit_eV": 1.41}, "structure": {"cell": {"a": 12.498, "b": 5.71, "c": 5.738, "beta": 116.67}, "sites": [["Zn", "4c", 0.1306, 0, 0.8673], ["Si", "4c", 0.1291, 0.5255, 0.3906], ["Sb", "2a", 0, 0.2702, 0], ["As", "2b", 0, 0.755, 0.5], ["As", "4c", 0.2499, 0.2658, 0.7359]], "relaxed_in": "r²SCAN", "starting_structure": "a calculated one, made by putting other elements into a structure from the Materials Project or the Crystallography Open Database and relaxing it with the learned potential PET-OMat"}, "ground_state": {"method": "r²SCAN", "program": "dft", "energy_above_hull_meV_per_atom": 32, "band_gap_eV": 1.03, "band_gap_with_spin_orbit_eV": 0.94, "magnetic_order": "none"}, "notes_on_the_results": {"notes": ["Those differ slightly, which adds to the error of any difference between the runs, and can by itself fail a check.", "On 72 k-points, with the screening and the empty bands cut off at 100 eV, G₀W₀'s gap is an unconverged 1.40 eV. Extrapolating the mesh, from 32 and 72 points, changes that by +0.03 eV. Extrapolating the basis, by runs with harder PAW files and cutoffs of up to 260 eV on a coarser mesh, and by a remainder that is fitted to higher cutoffs in small cells, changes it by +0.07 eV. The numerical error is about ±0.06 eV, mostly from the basis."]}, "run_times": {"this_property": ["G₀W₀@r²SCAN quasiparticle energies with their ground state, 2 runs (8 atoms, 461 bands, 100 eV screening cutoff): 11 s (4 k-points) and 55 s (32 k-points) on 4 vCPUs (AMD EPYC).", "G₀W₀@r²SCAN quasiparticle energies with their ground state (8 atoms, 72 k-points, 461 bands, 100 eV screening cutoff): 44 s on 16 vCPUs (AMD EPYC).", "G₀W₀@r²SCAN quasiparticle energies with their ground state, 2 runs (8 atoms, 4 k-points): 60 s (504 bands, 105 eV screening cutoff) and 2.8 min (937 bands, 165 eV screening cutoff) on 4 vCPUs (AMD EPYC).", "G₀W₀@r²SCAN quasiparticle energies with their ground state (8 atoms, 4 k-points, 1,799 bands, 260 eV screening cutoff): 3.2 min on 16 vCPUs (AMD EPYC).", "r²SCAN single point with band energies, 2 runs (8 atoms, 48 k-points): 10 s (bands at 28 k-points) and 11 s (bands at 1 k-point) on 4 vCPUs (AMD EPYC).", "r²SCAN+SOC single point with band energies (8 atoms, 48 k-points, with a search for the band edges over many further k-points): 18 s on 16 vCPUs (AMD EPYC).", "Together these used 88 vCPU-minutes."]}}